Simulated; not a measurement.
{"formula": "CsPbRhCl6", "space_group": "P312", "property": "spin–orbit splittings at the band edges", "method": {"name": "r²SCAN with spin–orbit coupling", "program": "dft", "known_error": "In our tests on 11 semiconductors with no atom heavier than tellurium, r²SCAN's split-off energies were typically 5% under the measured ones (in Carrier and Wei, arXiv:cond-mat/0403409), while its gaps are usually too narrow, and its spin splittings have had only one test against measurement (Sakano et al., arXiv:1205.3005)."}, "notes": ["The bands, and so the gap, were made self-consistent with spin–orbit coupling, with no atom moved.", "Coordinates of k are in the reciprocal axes of the conventional cell.", "The remaining notes are on the crystal's structure and ground state.", "In our tests on compounds of Rh, Ir, Pd, Pt or Au with oxygen or a halogen, the gap in r²SCAN+rVV10 was typically 30 to 50% narrower than HSE06's, which may itself be too wide."], "structure": {"cell": {"a": 6.911, "c": 7.347}, "sites": [["Cs", "1a", 0, 0, 0], ["Pb", "1d", "1/3", "2/3", 0.5], ["Rh", "1f", "2/3", "1/3", 0.5], ["Cl", "6l", 0.3931, 0.0576, 0.6901]], "relaxed_in": "r²SCAN+rVV10", "starting_structure": "a calculated one from the Alexandria database"}, "values": {"r²SCAN_gap_without_the_coupling_eV": 1.89, "r²SCAN_gap_with_the_coupling_eV": 1.83, "valence_top_at": "near k = (0.12, 0.08, 0.5)", "conduction_bottom_at": "near k = (0.67, −0.33, 0.12)", "valence_spin_splitting_meV": 91, "valence_spin_splitting_coefficient_α_eV_Å": 0.28, "conduction_spin_splitting_meV": 2}, "ground_state": {"method": "r²SCAN+rVV10", "program": "dft", "energy_above_hull_meV_per_atom": 97, "magnetic_order": "none"}, "notes_on_the_results": {"notes": ["Without the coupling, neither edge is a threefold level that lies clear of the other bands, so no split-off energy is given.", "Spins at the valence edge: the band's two branches lie 91 meV apart. The edge lies 0.191 Å⁻¹ from A, where time reversal makes them meet, and 29 meV higher than the band there. Near A they part by 2αk, with a linear coefficient α of 0.28 eV Å across [0 0 1] and next to nothing along it. The spins point towards the point or away from it, in a radial pattern. Their component along any one axis makes up at most 50% of their squared length, with each direction of k weighted by its splitting squared. Rashba's pattern makes up 0% of the spins' squared length, with the same weights.", "Spins at the conduction edge: the band's two branches lie 1.9 meV apart. The edge is a valley away from the k-points at which time reversal makes them meet, so it has no linear coefficient. Of such points the band comes nearest to the edge at L, 20 meV higher, near which its branches part by 2αk, with α of 0.06 eV Å roughly across [0 3 1] and next to nothing along it."]}, "run_times": {"this_property": ["r²SCAN single point, 2 runs (9 atoms): 11 s (48 k-points) and 15 s (150 k-points) on 4 vCPUs (Intel Xeon).", "r²SCAN single point with band energies, 2 runs (9 atoms, 48 k-points): 9 s (bands at 11 k-points) and 22 s (bands at 34 k-points) on 4 vCPUs (Intel Xeon).", "r²SCAN+SOC single point with band energies (9 atoms, 48 k-points, with a search for the band edges over many further k-points): 37 s on 16 vCPUs (Intel Xeon).", "Together these used 14 vCPU-minutes."]}}